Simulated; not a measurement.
{"formula": "Sr2OSe", "space_group": "P4/nmm", "property": "dielectric response", "method": {"name": "r²SCAN perturbation theory for the field, and r²SCAN+rVV10 finite displacements for the vibrations, at 0 K", "program": "dft", "known_error": "In our tests against measurements, in r²SCAN, electronic permittivities of main-group and closed-shell compounds were typically 4% too high (65 crystals), and static ones under 20 were 4% off (85, mostly measured at room temperature)."}, "notes": ["The indices and the reflectance, at normal incidence, hold well below the gap and above the vibrations, and the polarisability is by Clausius and Mossotti's relation. A single permittivity is a mean over directions, and the single index and the reflectance follow from the mean electronic permittivity. The principal indices are listed lowest first, and the birefringence is their spread.", "Tensors have x along a and y in the plane of a and b, and a Born tensor is that of the atom at its site's listed position, with a row for each direction of the field. An element's sites are numbered in the structure's order.", "The listed frequencies are harmonic, at Γ and transverse, with each degenerate set given once. Stability away from Γ wasn't calculated.", "The remaining notes are on the crystal's structure and ground state.", "The gap in r²SCAN+rVV10 is typically 20 to 30% too narrow, by our tests."], "values": {"static_permittivity": 14.0, "electronic_permittivity": 4.31, "ionic_permittivity": 9.66, "refractive_index": 2.08, "principal_refractive_indices": [2.038, 2.093, 2.093], "birefringence": 0.055, "reflectance_below_the_gap": 0.122, "electronic_polarisability_Å3_per_formula_unit": 12.2, "static_permittivity_tensor": [[15.0, 0, 0], [0, 15.0, 0], [0, 0, 12.0]], "electronic_permittivity_tensor": [[4.38, 0, 0], [0, 4.38, 0], [0, 0, 4.16]], "born_charges_e": [{"site": "Sr1", "mean": 2.62, "tensor": [[2.68, 0, 0], [0, 2.68, 0], [0, 0, 2.49]]}, {"site": "Sr2", "mean": 2.35, "tensor": [[2.33, 0, 0], [0, 2.33, 0], [0, 0, 2.37]]}, {"site": "O", "mean": -2.7, "tensor": [[-2.63, 0, 0], [0, -2.63, 0], [0, 0, -2.84]]}, {"site": "Se", "mean": -2.26, "tensor": [[-2.39, 0, 0], [0, -2.39, 0], [0, 0, -2.02]]}], "infrared_active_frequencies_cm-1": [74, 97, 98, 194, 329, 416], "permittivity_that_each_adds": [0.33, 1.96, 5.22, 0.1, 1.52, 0.54], "other_optical_frequencies_cm-1": [59, 69, 104, 119, 151, 171, 328, 433], "highest_polar_longitudinal_frequency_cm-1": 496}, "structure": {"origin_choice": 2, "cell": {"a": 4.622, "c": 9.151}, "sites": [["Sr", "2a", 0.75, 0.25, 0], ["Sr", "2c", 0.25, 0.25, 0.3432], ["O", "2c", 0.25, 0.25, 0.0884], ["Se", "2c", 0.25, 0.25, 0.6902]], "relaxed_in": "r²SCAN+rVV10", "starting_structure": "a calculated one from the Alexandria database"}, "ground_state": {"method": "r²SCAN+rVV10", "program": "dft", "energy_above_hull_meV_per_atom": 71, "magnetic_order": "none"}, "notes_on_the_results": {"notes": ["Of the 9.66 that the ions add to the mean permittivity, 5.22 comes from the vibration at 98 cm⁻¹ (kinetic energy 52% Se and 48% Sr), 1.96 from that at 97 cm⁻¹ (61% Se and 39% Sr) and 1.52 from that at 329 cm⁻¹ (89% O and 11% Sr). The lowest vibration that adds 0.1 or more is at 74 cm⁻¹ (77% Sr and 18% Se), and adds 0.33. The polar vibrations' mean frequency, weighted by what each adds and taken over inverse squares, is 108 cm⁻¹.", "The lowest optical vibration's kinetic energy is 52% Se and 46% Sr, and the highest one's 94% O.", "The structure's symmetry forbids piezoelectricity."]}, "run_times": {"this_property": ["r²SCAN+rVV10 finite-difference Γ-point phonons with their ground state (8 atoms, 64 k-points): 17 s on 16 vCPUs (AMD EPYC).", "r²SCAN DFPT permittivity and Born charges with their ground state (8 atoms, 64 k-points, further k-points of its own for the field's response): 38 s on 4 vCPUs (Intel Xeon).", "Together these used 7.1 vCPU-minutes."]}}